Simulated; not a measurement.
{"title": "Bi(CH₃)₃(g) → Bi(CH₃)₂* + CH₃*, at two bonded surface atoms (bare Ga and bare P) on GaP(110)", "sort": "dissociative adsorption", "process": "epitaxy on GaP from the vapour, or its doping, pretreatment or contamination", "equation": "Bi(CH₃)₃(g) → Bi(CH₃)₂* + CH₃*", "surface": "GaP(110): unreconstructed, and the face of cleavage rather than the usual one of growth. It is clean. The site is two bonded surface atoms (Ga and P), which are bare. In the equation, * marks a group on the surface.", "molecules": ["trimethylbismuth"], "series": [{"series": "dissociative adsorption, as the reaction changes (crystal: GaP; face: (110); cover of the other sites: none; at two bonded surface atoms (bare Ga and bare P))", "what_changes": "the reaction", "here": "Bi(CH₃)₃(g) → Bi(CH₃)₂* + CH₃*"}, {"series": "dissociative adsorption, as the crystal changes (reaction: Bi(CH₃)₃(g) → Bi(CH₃)₂* + CH₃*; face: (110); cover of the other sites: none; site: two bonded surface atoms)", "what_changes": "the crystal", "here": "GaP, at two bonded surface atoms (bare Ga and bare P)"}], "method": {"slab": "The slab has 5 atomic layers, and was built at the bulk's r²SCAN+rVV10 lattice constants. Its lowest layer is held, as is the underside's ending of H. The top's reconstruction and cover were chosen, and weren't tested against others. For this record DFT relaxed all but the 24 held atoms of the slab's 72 (Ga₃₀P₃₀H₁₂), in a periodic cell of 11.53 by 10.87 Å at 90° (1.25 nm²) that is 27.5 Å high. Any DFT that went into making the slab beforehand, as for its lattice constants, was done in our DFT code, another plane-wave PAW code.", "dft": "Plane-wave PAW DFT in VASP 6.6.1, with a cutoff of 500 eV, a 2×2 mesh of k-points shifted from Γ by 0.5 and 0.5 of a step, Gaussian smearing of 0.02 eV and a dipole correction. Each gas is one molecule in a box, at the same cutoff. The PAW datasets are VASP's Bi_d_GW, C_GW_new, Ga_d, H_GW and P_h, whose projectors are applied in real space on slabs. Structures were converged on r²SCAN+rVV10's own forces, to 0.03 eV/Å unless a doubt says otherwise, by our optimiser, in which a learned potential only chooses the next point. Each energy is then a single point from a fresh start, with its total moment held at a whole number. Where a closed shell on a slab had orbitals that polarise easily, or a narrow gap, a start with opposed moments was tried too, and a triplet if that won, if the gap was narrow or, in r²SCAN+rVV10, if one atom had filled and empty levels close together. A molecule with a small gap was tried at other total moments. Other methods began from r²SCAN+rVV10's moments, and on a slab kept an open shell's total. The lowest state is given, and that search can miss a lower one. The values in HSE06-D3(BJ), rev-vdW-DF2 and RPBE are such single points on r²SCAN+rVV10's structures, and not those methods' own minima or saddles. RPBE has no dispersion term, so can put a state that dispersion binds, as it does a large adsorbed molecule, far too high. Short launches in RPBE start each run, seed its spins, and print the charges of r²SCAN+rVV10's orbitals, which they then hold still. Their energies and forces, of which VASP can warn, aren't used.", "search": "Paths were searched with the potential PET-MAD (PET-MAD-S 1.6, learned from r²SCAN without spin), with D3(BJ) added. From 2 choices of reacting atoms it relaxed 105 poses with the bonds half made, tried to climb from 18 of them to saddles, and drove the bonds from 10 other starts, and found 8 paths, repeats included. The choices were of these sorts: Bi(CH₃)₂ goes to the Ga atom and CH₃ to the P atom; Bi(CH₃)₂ goes to the P atom and CH₃ to the Ga atom. One of the lowest paths was then tried in DFT. Each saddle has a negative curvature in DFT, and was followed down on both sides. A lower path, or another reaction altogether, may exist. Any barrier between the gas and the path's start wasn't searched for in DFT.", "zero_point_terms": "They are harmonic, from the vibrations of 19 atoms at and around the reacting bonds, with all the others held. Each is for r²SCAN+rVV10's own states, and needn't suit a method whose value is between others. DFT's are from central differences of 0.03 Å, which soften the turning of an X–H, so that a free H₂'s or HF's reads up to about 200i cm⁻¹. "}, "known_errors": ["This sort of step missed our check against measurements. Against 3 measured activation energies of hydrides' and HCl's sticking on Si(001) and Ge(001), with zero-point terms added and the lowest of our mechanisms for each, r²SCAN+rVV10 was off by 0.33 eV on average (98% of their mean size), and too low in each. On the same structures the error was 0.26 eV (77%) in HSE06-D3(BJ), 0.21 eV (62%) in rev-vdW-DF2, 0.19 eV (57%) in RPBE. An apparent activation energy of sticking is only a rough measure of the saddle's energy from the gas. These checks, and any counts of repeated searches, are from calculations in our DFT code, another code. On our DFT code's structures for 81 cases, VASP's barriers and energies differed from that code's by a mean 0.016 eV in r²SCAN+rVV10 (1.4% of their mean size), by 0.009 eV or less in HSE06-D3(BJ) and RPBE (under 1%), and by 0.031 eV in rev-vdW-DF2 (3%). In the 38 quickest of 64 cases that were repeated whole, r²SCAN+rVV10's values differed by a median 0.013 eV (1%). But three of those searches ended with another path or site, and had values up to fourfold, or 1.5 eV, apart.", "In 94 random steps of this kind, a second search with two to four times the tries found a path more than 0.1 eV lower, or one with no barrier, in 6, where barriers averaged 1.0 eV. Six slower ones hadn't ended, and neither search can find a mechanism that wasn't among its routes.", "In our DFT code, a finer k-mesh moved barriers and reaction energies by under 0.01 eV on average (under 1%), and by 0.17 eV at most.", "Energies are electronic ones, extrapolated to no smearing, with no zero-point, thermal or entropy terms and no spin–orbit coupling. They hold for this slab and coverage, and the slab's size wasn't varied for this case."], "reacting_bonds": {"site_and_mechanism": "Bi(CH₃)₂ goes to the P atom and CH₃ to the Ga atom", "bonds_to_form": ["Bi73–P2", "C74–Ga5"], "bonds_to_break": ["Bi73–C74"]}, "outcome": "One saddle was found on the path.", "values": [{"quantity": "barrier", "definition": "The energy of the saddle less that of the adsorbed complex. The path itself starts 0.36 eV above the latter, and no barrier between those two was calculated.", "eV": {"r²SCAN+rVV10": 1.11, "HSE06-D3(BJ)": 1.19, "rev-vdW-DF2": 1.07, "RPBE": 1.1}, "agreement": "The slab's 3 methods with dispersion span 0.12 eV, or 11% of r²SCAN+rVV10's value.", "zero_point_term_to_add_eV": {"r²SCAN+rVV10": -0.04}}, {"quantity": "saddle's energy from the gas", "definition": "The energy of the saddle less that of the reactants apart. It's negative where the saddle lies below the gas's level.", "eV": {"r²SCAN+rVV10": 0.14, "HSE06-D3(BJ)": -0.04, "rev-vdW-DF2": 0.23, "RPBE": 1.09}, "agreement": "The slab's 3 methods with dispersion disagree on the sign, and span 0.27 eV, or 193% of r²SCAN+rVV10's value. RPBE, without dispersion, has the same sign as r²SCAN+rVV10.", "zero_point_term_to_add_eV": {"r²SCAN+rVV10": -0.02}}, {"quantity": "reverse barrier", "definition": "The energy of the saddle less that of the path's end.", "eV": {"r²SCAN+rVV10": 1.78, "HSE06-D3(BJ)": 1.93, "rev-vdW-DF2": 1.71, "RPBE": 1.42}, "agreement": "The slab's 3 methods with dispersion span 0.22 eV, or 12% of r²SCAN+rVV10's value.", "zero_point_term_to_add_eV": {"r²SCAN+rVV10": -0.04}}, {"quantity": "adsorption energy", "definition": "The energy of the adsorbed complex less that of the reactants apart. It's negative where the gas binds, before it reacts. Only places near the reacting sites were searched.", "eV": {"r²SCAN+rVV10": -0.97, "HSE06-D3(BJ)": -1.23, "rev-vdW-DF2": -0.84, "RPBE": -0.01}, "agreement": "The slab's 3 methods with dispersion agree on the sign, and span 0.39 eV, or 40% of r²SCAN+rVV10's value.", "zero_point_term_to_add_eV": {"r²SCAN+rVV10": 0.03}}, {"quantity": "reaction energy", "definition": "The energy of the path's end less that of the reactants apart. It's negative where the step releases energy. The product is the minimum in which this path ends, and may not be the lowest.", "eV": {"r²SCAN+rVV10": -1.64, "HSE06-D3(BJ)": -1.97, "rev-vdW-DF2": -1.48, "RPBE": -0.33}, "agreement": "The slab's 3 methods with dispersion agree on the sign, and span 0.49 eV, or 30% of r²SCAN+rVV10's value. RPBE, without dispersion, has the same sign as r²SCAN+rVV10.", "zero_point_term_to_add_eV": {"r²SCAN+rVV10": 0.03}}, {"quantity": "reaction energy to the lowest product found", "definition": "The same equation's energy, to the lowest product of a separate search over sites and conformers, which a learned potential proposed and DFT relaxed. No path to that product was calculated. This case's series take this value. Its route or site, before it relaxed: Bi(CH₃)₂ goes to the P atom and CH₃ to the Ga atom. In it P2 is bonded to Ga4, Ga14, Ga5 and Bi73; Ga5 is bonded to C74, P3, P17 and P2; Bi73 is bonded to C82, C78 and P2; C74 is bonded to H77, H76, H75 and Ga5.", "eV": {"r²SCAN+rVV10": -1.75, "HSE06-D3(BJ)": -2.09, "rev-vdW-DF2": -1.59, "RPBE": -0.49}, "agreement": "The slab's 3 methods with dispersion agree on the sign, and span 0.50 eV, or 29% of r²SCAN+rVV10's value. RPBE, without dispersion, has the same sign as r²SCAN+rVV10."}], "rate_constants": {"about": "log₁₀ of rates in s⁻¹ over one saddle at one site, by harmonic transition-state theory. Each takes its method's energies, and r²SCAN+rVV10's quantum vibrations of the atoms that the zero-point terms cover, with those under 50 cm⁻¹ raised to that. The spread is that of the methods with dispersion. It isn't the whole error, since tunnelling, other paths, anharmonic motion and the other atoms' entropy are left out. None is given where a barrier is too low for the theory, or from a molecule that the method binds by under 3kT. They haven't been checked against measurements, and aren't rates of growth or etching.", "tables": [{"of": "From the gas over the saddle. It's for a free site and an ideal gas at 1 Torr, and holds while adsorbed molecules mostly desorb again. None is given where they would mostly fill the site.", "rates": [{"celsius": 400, "log10_per_second": {"r²SCAN+rVV10": -0.7, "HSE06-D3(BJ)": 0.7, "rev-vdW-DF2": -1.4, "RPBE": -7.8}, "spread_in_decades": 2.1}, {"celsius": 550, "log10_per_second": {"r²SCAN+rVV10": -0.4, "HSE06-D3(BJ)": 0.8, "rev-vdW-DF2": -0.9, "RPBE": -6.2}, "spread_in_decades": 1.7}, {"celsius": 700, "log10_per_second": {"r²SCAN+rVV10": -0.1, "HSE06-D3(BJ)": 0.8, "rev-vdW-DF2": -0.6, "RPBE": -5.0}, "spread_in_decades": 1.4}]}, {"of": "From the adsorbed complex over the saddle. The molecule can desorb instead, so this doesn't rank gases by how readily they react.", "rates": [{"celsius": 400, "log10_per_second": {"r²SCAN+rVV10": 4.0, "HSE06-D3(BJ)": 3.5, "rev-vdW-DF2": 4.3, "RPBE": null}, "spread_in_decades": 0.8}, {"celsius": 550, "log10_per_second": {"r²SCAN+rVV10": 5.5, "HSE06-D3(BJ)": 5.1, "rev-vdW-DF2": 5.8, "RPBE": null}, "spread_in_decades": 0.7}, {"celsius": 700, "log10_per_second": {"r²SCAN+rVV10": 6.5, "HSE06-D3(BJ)": 6.2, "rev-vdW-DF2": 6.7, "RPBE": null}, "spread_in_decades": 0.5}]}, {"of": "Backwards from the path's end over the saddle.", "rates": [{"celsius": 400, "log10_per_second": {"r²SCAN+rVV10": -0.5, "HSE06-D3(BJ)": -1.6, "rev-vdW-DF2": 0.0, "RPBE": 2.1}, "spread_in_decades": 1.6}, {"celsius": 550, "log10_per_second": {"r²SCAN+rVV10": 1.9, "HSE06-D3(BJ)": 0.9, "rev-vdW-DF2": 2.3, "RPBE": 4.0}, "spread_in_decades": 1.4}, {"celsius": 700, "log10_per_second": {"r²SCAN+rVV10": 3.5, "HSE06-D3(BJ)": 2.7, "rev-vdW-DF2": 3.9, "RPBE": 5.3}, "spread_in_decades": 1.2}]}]}, "notes": ["HSE06-D3(BJ)'s exact exchange is on VASP's coarser grid (PRECFOCK = Fast). "], "states": {"about": "All of these are r²SCAN+rVV10's, unless a key names another method. An atom's number is its place in the cell, and a bonded neighbour is any atom within about 1.3 times the sum of the covalent radii, which at a saddle can be a mere contact. Energies count from the surface before the step, with any arriving gas far away. An imaginary wavenumber is from DFT's curvature along a direction that the optimiser's model gave, so its size is roughly a lower limit. A slab's gap and edges are those of the whole thin slab at its k-points, surface states and underside included, so they aren't the material's own. Those points omit Γ, so they can overstate even the slab's gap, and serve only to compare states. Where a molecule has no bound empty level, its LUMO is a state of its box. The dipole is the whole cell's, and is positive where its positive end is on top. Bader's charges are from VASP's smooth valence density, in basins that critic2 found, and in tests lay up to 0.23 e from those of our DFT code (about 6% of Si's, and 10% of H's). ", "in_order": [{"state": "the surface before the step", "is": "a minimum", "bonded_neighbours_Å": {"P2": "Ga5 2.31, Ga4 2.31, Ga14 2.37", "Ga5": "P2 2.31, P3 2.31, P17 2.32"}, "bader_charges_e": {"P2": -0.76, "Ga5": 0.8}, "gap_eV": {"r²SCAN+rVV10": 1.87, "HSE06-D3(BJ)": 2.34}, "band_edges_from_the_vacuum_eV": {"r²SCAN+rVV10": {"highest_filled": -5.79, "lowest_empty": -3.92}, "HSE06-D3(BJ)": {"highest_filled": -6.03, "lowest_empty": -3.69}}, "dipole_e_Å": -0.24}, {"state": "the arriving gas", "is": "a molecule of BiC₃H₉", "lengths_Å": {"Bi73–C74": 2.26}, "bonded_neighbours_Å": {"Bi73": "C74 2.26, C82 2.26, C78 2.27", "C74": "H76 1.09, H77 1.09, H75 1.09, Bi73 2.26"}, "bader_charges_e": {"Bi73": 0.94, "C74": -0.28}, "homo_lumo_gap_eV": {"r²SCAN+rVV10": 5.46, "HSE06-D3(BJ)": 5.71}}, {"state": "the adsorbed complex", "is": "a minimum off the path, the lowest that was found with the gas whole, which may lie at another site", "energy_eV": -0.97, "lengths_Å": {"Bi73–C74": 2.25, "Bi73–Ga4": 2.89, "Bi73–P2": 3.73}, "bonded_neighbours_Å": {"P2": "Ga5 2.30, Ga4 2.35, Ga14 2.35", "Ga4": "P16 2.33, P1 2.34, P2 2.35, Bi73 2.89", "Bi73": "C82 2.25, C74 2.25, C78 2.25, Ga4 2.89", "C74": "H77 1.09, H75 1.09, H76 1.09, Bi73 2.25"}, "bader_charges_e": {"P2": -0.8, "Ga4": 0.76, "Bi73": 0.95, "C74": -0.35, "sum over the atoms from the gas": 0.19}, "gap_eV": {"r²SCAN+rVV10": 1.91, "HSE06-D3(BJ)": 2.38}, "dipole_e_Å": 0.21, "other_bonds_since_the_reactants": "Ga4–Bi73 formed"}, {"state": "the path's start", "is": "a minimum", "energy_eV": -0.62, "lengths_Å": {"Bi73–P2": 4.54, "C74–Ga5": 2.97, "Bi73–C74": 2.28}}, {"state": "the saddle", "is": "a saddle", "energy_eV": 0.14, "lengths_Å": {"Bi73–P2": 3.14, "C74–Ga5": 2.08, "Bi73–C74": 2.85}, "angles_deg": {"C74–Bi73–P2": 70, "Bi73–C74–Ga5": 80}, "bonded_neighbours_Å": {"P2": "Ga4 2.30, Ga14 2.34, Ga5 2.36, Bi73 3.14", "Ga5": "C74 2.08, P17 2.36, P2 2.36, P3 2.36", "Bi73": "C82 2.27, C78 2.28, C74 2.85, P2 3.14", "C74": "H77 1.09, H76 1.09, H75 1.10, Ga5 2.08, Bi73 2.85"}, "bader_charges_e": {"P2": -0.89, "Ga5": 0.94, "Bi73": 1.16, "C74": -0.42, "sum over the atoms from the gas": 0.16}, "gap_eV": {"r²SCAN+rVV10": 1.3, "HSE06-D3(BJ)": 1.73}, "dipole_e_Å": 0.46}, {"state": "the path's end", "is": "a minimum", "energy_eV": -1.64, "lengths_Å": {"Bi73–P2": 2.65, "C74–Ga5": 1.97, "Bi73–C74": 4.63}, "bonded_neighbours_Å": {"P2": "Ga4 2.34, Ga14 2.37, Ga5 2.44, Bi73 2.65", "Ga5": "C74 1.97, P3 2.36, P17 2.37, P2 2.44", "Bi73": "C78 2.26, C82 2.27, P2 2.65", "C74": "H76 1.09, H75 1.09, H77 1.09, Ga5 1.97"}, "bader_charges_e": {"P2": -0.83, "Ga5": 0.99, "Bi73": 0.89, "C74": -0.35, "sum over the atoms from the gas": -0.01}, "gap_eV": {"r²SCAN+rVV10": 1.87, "HSE06-D3(BJ)": 2.34}, "dipole_e_Å": 0.19}]}, "structures": {"about": "Positions in Å of the reacting groups and the atoms that hold them, with the vacuum along +z. The slab is periodic in its plane, so two bonded atoms may be printed a cell apart. The minima and saddles are r²SCAN+rVV10's.", "the path's start": "P2 3.84 1.12 15.15; P3 7.68 1.13 15.16; Ga4 1.92 2.30 14.62; Ga5 5.76 2.31 14.63; Ga14 3.84 -0.05 13.11; P17 5.76 4.02 13.06; Bi73 3.88 3.75 18.84; C74 5.50 3.71 17.24; H75 5.01 4.03 16.31; H76 6.32 4.39 17.47; H77 5.88 2.68 17.19; C78 3.89 6.01 18.98; H79 3.09 6.33 19.65; H80 4.85 6.33 19.39; H81 3.75 6.42 17.99; C82 2.19 3.71 17.31; H83 1.35 4.34 17.64; H84 2.60 4.12 16.39; H85 1.86 2.67 17.22", "the saddle": "P2 3.84 1.19 15.04; P3 7.70 1.14 15.12; Ga4 1.88 2.29 14.57; Ga5 5.79 2.53 14.93; Ga14 3.84 -0.07 13.08; P17 5.77 4.00 13.09; Bi73 5.45 0.94 17.72; C74 5.65 3.60 16.71; H75 5.17 4.44 16.19; H76 4.97 3.45 17.55; H77 6.63 3.90 17.07; C78 6.84 2.03 19.16; H79 7.04 1.31 19.97; H80 7.78 2.26 18.66; H81 6.38 2.93 19.56; C82 3.62 1.53 18.91; H83 3.72 1.06 19.89; H84 3.56 2.61 19.04; H85 2.72 1.16 18.41", "the path's end": "P2 3.91 1.30 14.94; P3 7.67 1.12 15.18; Ga4 1.81 2.27 14.59; Ga5 5.91 2.70 15.08; Ga14 3.87 -0.06 12.99; P17 5.78 3.98 13.09; Bi73 4.37 -0.67 16.65; C74 5.77 3.75 16.74; H75 4.88 4.38 16.74; H76 5.74 3.09 17.60; H77 6.64 4.41 16.82; C78 4.68 0.61 18.50; H79 4.49 -0.04 19.36; H80 5.71 0.96 18.52; H81 3.98 1.44 18.49; C82 2.24 -1.19 17.23; H83 2.25 -2.18 17.67; H84 1.90 -0.45 17.96; H85 1.58 -1.15 16.37"}, "run_times": ["relaxations with the learned potential PET-MAD and D3(BJ) (72 atoms): 32 s on 8 vCPUs (AMD EPYC).", "search for the step's paths with the learned potential PET-MAD and D3(BJ) (85 atoms): 2,669 s on 16 vCPUs (AMD EPYC).", "r²SCAN+rVV10 relaxation in VASP, with the learned potential PET-MAD choosing the steps, 6 runs (72 to 85 atoms): 730 to 1,779 s each on 32 vCPUs (AMD EPYC, Intel Xeon).", "r²SCAN+rVV10 single point in VASP, after a rough start in RPBE, 9 runs (72 to 85 atoms): 528 to 1,665 s each on 32 vCPUs (AMD EPYC, Intel Xeon).", "r²SCAN+rVV10 relaxation of a molecule in VASP, with the learned potential PET-MAD choosing the steps (13 atoms): 245 s on 8 vCPUs (AMD EPYC).", "r²SCAN+rVV10 single point of a molecule in VASP, after a rough start in RPBE (13 atoms): 203 s on 8 vCPUs (AMD EPYC).", "r²SCAN+rVV10 search for saddles and their ends in VASP, with the learned potential PET-MAD choosing the steps (85 atoms): 9,730 s on 32 vCPUs (AMD EPYC).", "rev-vdW-DF2 single point of a molecule in VASP, after a rough start in RPBE (13 atoms): 67 s on 8 vCPUs (Intel Xeon).", "RPBE single point of a molecule in VASP, after a rough start in RPBE (13 atoms): 38 s on 8 vCPUs (Intel Xeon).", "HSE06-D3(BJ) single point of a molecule in VASP, after a rough start in RPBE (13 atoms): 66 s on 8 vCPUs (Intel Xeon).", "rev-vdW-DF2 single point in VASP, after a rough start in RPBE, 5 runs (72 to 85 atoms): 265 to 1,126 s each on 32 vCPUs (AMD EPYC, Intel Xeon).", "RPBE single point in VASP, after a rough start in RPBE, 5 runs (72 to 85 atoms): 210 to 610 s each on 32 vCPUs (AMD EPYC).", "HSE06-D3(BJ) single point in VASP, after a rough start in RPBE, 5 runs (72 to 85 atoms): 1,958 to 3,222 s each on 32 vCPUs (AMD EPYC, Intel Xeon).", "r²SCAN+rVV10 force constants by finite differences in VASP, 4 runs (72 to 85 atoms): 5,580 to 16,522 s each on 32 vCPUs (AMD EPYC, Intel Xeon).", "r²SCAN+rVV10 force constants by finite differences in VASP (13 atoms): 4,129 s on 8 vCPUs (AMD EPYC).", "search for the lowest product with the learned potential PET-MAD and D3(BJ) (85 atoms): 219 s on 16 vCPUs (Intel Xeon)."]}